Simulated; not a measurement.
{"formula": "Zr5Sn3P", "space_group": "P6_3/mcm", "property": "orbital make-up of the electronic states", "method": {"name": "r²SCAN, with Löwdin's projections of the states", "program": "our DFT code", "known_error": "In our tests on 61 crystals, our DFT code and VASP agreed within 0.05 eV on a centre and 1 point on a share nine times in ten, but another choice of orbitals often changes a share by 10 to 60% of itself, and typically moves a centre by 0.1 eV, or by 0.3 for an early metal's d and 0.7 for a metal's p."}, "notes": ["Our DFT code projects the states on free atoms' orbitals, made orthogonal by Löwdin's method, and our own script averages over energy, so counts and shares are approximate.", "A shell's centre is the mean energy of the middle 80% of its filled states, over all its element's atoms, and its marks are the means around their 10% and 90% points. Its count includes its share of the bonds, so a formally empty shell has one too.", "Energies are from the Fermi level, and states are counted down to −17 eV. A shell may have gaps between its marks, so its centre is a mean and needn't be a level. Weight in a distant band can pull a mark far out, and the centre too.", "Densities of states are of both spins, and are converged to about 5%, except beside narrow peaks and in dips. Those at the Fermi level are averaged over about 0.1 eV, so beside a steep edge they take in its tail.", "The rest of the states lies in shells that aren't named, such as most elements' outer s, or in no orbital, as between the atoms. Most metals' empty p shells aren't projected on, so their neighbours' counts and shares take in part of that weight.", "These states are calculated without spin–orbit coupling, which would split Sn 5p."], "values": {"filled_shells": {"Zr 4d": {"electrons_per_atom": 3.2, "centre_eV": -1.99, "lower_mark_eV": -5.8, "upper_mark_eV": -0.3}, "Sn 5s": {"electrons_per_atom": 1.3, "centre_eV": -7.84, "lower_mark_eV": -8.9, "upper_mark_eV": -5.1}, "Sn 5p": {"electrons_per_atom": 3.0, "centre_eV": -2.63, "lower_mark_eV": -4.9, "upper_mark_eV": -1.2}, "P 3p": {"electrons_per_atom": 3.6, "centre_eV": -4.07, "lower_mark_eV": -5.8, "upper_mark_eV": -1.7}}, "states_at_the_fermi_level_per_eV_per_atom": 0.42, "mean_states_per_eV_per_atom_in_ranges_from_the_fermi_level": {"−1.5 to 0 eV": 0.7, "−0.3 to 0 eV": 0.61, "0 to 0.3 eV": 0.34, "0 to 1.5 eV": 0.48}, "shares_at_the_fermi_level_percent": {"Zr 4d": 83, "Sn 5p": 8, "P 3p": 5, "the rest": 4}, "states_at_the_fermi_level_per_eV_per_atom_of_its_element": {"Zr 4d": 0.63, "Sn 5s": 0.006, "Sn 5p": 0.095, "P 3p": 0.18}}, "structure": {"cell": {"a": 8.602, "c": 5.95}, "sites": [["Zr", "4d", "1/3", "2/3", 0], ["Zr", "6g", 0.25, 0, 0.25], ["Sn", "6g", 0.6004, 0, 0.25], ["P", "2b", 0, 0, 0]], "relaxed_in": "r²SCAN", "starting_structure": "a calculated one from the Materials Project"}, "ground_state": {"method": "r²SCAN", "program": "our DFT code", "energy_above_hull_meV_per_atom": 0, "magnetic_order": "none"}, "notes_on_the_results": {"notes": ["Within 1.5 eV of the Fermi level the density of states, per eV and atom and averaged over about 0.1 eV, is highest (0.89) at −1.35 eV. Within 1.5 eV of the Fermi level it is lowest (0.31) at +0.15 eV."]}, "run_times": {"this_property": ["Our DFT code, r²SCAN single point with density of states (18 atoms, 150 k-points, 891-point k-mesh for the density of states): 25 s on 16 vCPUs (AMD EPYC)."]}}